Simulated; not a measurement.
{"formula": "Y3PdGa3", "space_group": "C2/m", "property": "electric field gradients and quadrupole couplings", "method": {"name": "r²SCAN", "program": "our DFT code", "known_error": "In our tests on 74 crystals, 83 quadrupole couplings of various elements lay typically 10% from the measured ones, and within 25% four times in five, though small ones can be far off."}, "notes": ["The gradients are for atoms at rest. Vzz is the tensor's principal value of largest size. A coupling is the size of eQVzz/h, for the isotope's tabulated quadrupole moment Q (Stone, IAEA, INDC(NDS)-0833, 2021). A site's number counts its element's sites in the structure's order.", "The gradient at Pd is what is left of large parts that cancel. In our repeats of gradients over 0.3 × 10²¹ V/m² that passed our other checks, our DFT code's and VASP's sizes differed by over a quarter at 3 of 36 sites of Pd and 12 of 55 of Pt."], "caution": "Some of these results are doubtful; see the notes after them.", "values": {"sites": {"Y1": {"Vzz_1e21_V_per_m2": 2.11, "asymmetry": 0.65}, "Y2": {"Vzz_1e21_V_per_m2": 1.66, "asymmetry": 0.34}, "Y3": {"Vzz_1e21_V_per_m2": -3.02, "asymmetry": 0.8}, "Pd": {"Vzz_1e21_V_per_m2": 6.45, "asymmetry": 0.47, "isotope": "105Pd", "quadrupole_coupling_size_MHz": 103, "highest_NQR_line_MHz": 29.7}, "Ga1": {"Vzz_1e21_V_per_m2": -5.62, "asymmetry": 0.77, "Vzz_axis": "along b", "isotope": "69Ga", "quadrupole_coupling_size_MHz": 23.3, "highest_NQR_line_MHz": 12.7}, "Ga2": {"Vzz_1e21_V_per_m2": 3.57, "asymmetry": 0.57, "Vzz_axis": "at 32° to its shortest bond (to Ga)", "isotope": "69Ga", "quadrupole_coupling_size_MHz": 14.7, "highest_NQR_line_MHz": 7.77}, "Ga3": {"Vzz_1e21_V_per_m2": 2.68, "asymmetry": 0.42, "Vzz_axis": "towards a neighbouring Ga", "isotope": "69Ga", "quadrupole_coupling_size_MHz": 11.1, "highest_NQR_line_MHz": 5.7}}}, "structure": {"cell": {"a": 10.683, "b": 4.329, "c": 14.279, "beta": 110.02}, "sites": [["Y", "4i", 0.0357, 0, 0.3822], ["Y", "4i", 0.1045, 0, 0.9246], ["Y", "4i", 0.2402, 0, 0.2314], ["Pd", "4i", 0.2528, 0, 0.6081], ["Ga", "4i", 0.3668, 0, 0.4595], ["Ga", "4i", 0.3912, 0, 0.9238], ["Ga", "4i", 0.4701, 0, 0.7702]], "relaxed_in": "r²SCAN", "starting_structure": "a calculated one from the Alexandria database"}, "ground_state": {"method": "r²SCAN", "program": "our DFT code", "energy_above_hull_meV_per_atom": 16, "magnetic_order": "none"}, "notes_on_the_results": {"notes": ["By Löwdin's projections, Ga1's p orbital along the axis of Vzz holds 0.90 electrons, and the two across it 0.80 each on average; Ga2's p orbital along the axis of Vzz holds 0.75 electrons, and the two across it 0.94 each on average; Ga3's p orbital along the axis of Vzz holds 0.78 electrons, and the two across it 0.94 each on average. These counts move charge from anions to cations, so they compare only between sites with like neighbours, and to about 0.03 electron. In our tests an imbalance of under 0.2 electron followed the gradient poorly.", "At Y1, Y2, Y3 and Pd, a coarser mesh of k-points may change the gradient by up to a quarter, or by 0.04 × 10²¹ V/m² where it is small."]}, "run_times": {"this_property": ["Our DFT code, r²SCAN single point with electric field gradients, 2 runs (14 atoms): 16 s (288 k-points) and 39 s (735 k-points) on 16 vCPUs (AMD EPYC).", "Our DFT code, r²SCAN single point (14 atoms, 288 k-points): 23 s on 16 vCPUs (AMD EPYC).", "Together these used 21 vCPU-minutes."]}}